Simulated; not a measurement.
{"formula": "Y6Ag5Sb", "space_group": "Immm", "property": "plasma frequency and Fermi velocity", "method": {"name": "r²SCAN", "program": "The DFT code and BoltzTraP2 26.3.1", "known_error": "In our tests on 28 metals, its plasma frequencies missed the measured ones by 13% in the median and were mostly too high, most of all in the magnets Fe and FeSn, at 1.7 and 2.6 times the measured."}, "notes": ["BoltzTraP2 interpolated the bands from 2236 irreducible k-points. The sums over the Fermi surface are at 300 K, without spin–orbit coupling. The plasma frequency is Drude's, unscreened. All electrons are taken to have one mean free path λ, which isn't calculated. Correlations that make electrons heavier are left out."], "values": {"plasma_frequency_eV": 2.56, "rms_fermi_velocity_1e5_m_per_s": 2.96, "resistivity_times_mean_free_path_1e-16_ohm_m2": 24.2, "lowest_plasma_frequency_eV": 2.27, "highest_plasma_frequency_eV": 2.75, "resistivity_times_mean_free_path_along_best_axis_1e-16_ohm_m2": 22.5, "resistivity_times_mean_free_path_along_worst_axis_1e-16_ohm_m2": 28.0}, "structure": {"cell": {"a": 5.134, "b": 7.285, "c": 15.657}, "sites": [["Y", "4g", 0, 0.2452, 0], ["Y", "8l", 0, 0.2518, 0.3314], ["Ag", "2b", 0, 0.5, 0.5], ["Ag", "4i", 0, 0, 0.1662], ["Ag", "4j", 0.5, 0, 0.3229], ["Sb", "2c", 0.5, 0.5, 0]], "relaxed_in": "r²SCAN", "starting_structure": "a calculated one from the Alexandria database"}, "ground_state": {"method": "r²SCAN", "program": "dft", "energy_above_hull_meV_per_atom": 51, "magnetic_order": "none"}, "notes_on_the_results": {"notes": ["The plasma frequency is 2.75 eV along c, 2.65 along a and 2.27 along b, with a root mean square of 2.56. On their own k-mesh, these sums have 0.70 states per eV and atom at the Fermi level.", "The resistivity times λ is 22.5 × 10⁻¹⁶ Ω m² along c, 22.9 along a and 28.0 along b, with a harmonic mean of 24.2."]}, "run_times": {"this_property": ["r²SCAN single point with band energies, 10 runs (12 atoms, 160 k-points): from 9 s (bands at 50 k-points) to 77 s (bands at 1,118 k-points) on 16 vCPUs (AMD EPYC), summing to 5.8 min.", "BoltzTraP2, band interpolation and Boltzmann transport, 5 runs (12 atoms, 7 bands): from 3 s (50 irreducible k-points) to 25 s (2,236 irreducible k-points) on 4 vCPUs (AMD EPYC), summing to 39 s.", "Together these used 95 vCPU-minutes."]}}